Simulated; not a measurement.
{"formula": "V(PO4)F", "space_group": "C2/c", "property": "phonon spectrum", "method": {"name": "harmonic phonons by finite displacements in r²SCAN+U", "program": "The DFT code for the forces and phonopy 4.13 for the dynamical matrices, with our own scripts for the force constants, their interpolation and the sums", "known_error": "In our tests of r²SCAN on magnetic insulators, mostly with a U, the highest optical frequency at Γ, without any longitudinal shift, was typically 1% from the measured one and at worst 35% (17 crystals), and the entropy, which lacks the spins' part, up to 22% too low (4). Those tests had phonopy's usual interpolation, and not this one, which hasn't been tested against measurement. It's least sure for the softest sound waves, which it can make too stiff or too soft, and so for the displacements, above all in layers, chains or molecules."}, "notes": ["The force constants are from frozen waves at 6 distinct wavevectors, on a superlattice that is at least 10 Å across. One further wave was calculated apart, and the interpolation doesn't use it.", "The LO–TO splitting is from Born charges and ε∞ found by perturbation theory with PBEsol+U, on the crystal as relaxed in PBEsol+U, with a U of 2.4 eV on V, so the longitudinal modes and the highest frequency are less sure than the rest.", "The sums over the modes are given whether or not the crystal survives to each temperature, and leave out anharmonicity, thermal expansion and the spins' part.", "An instability between the calculated wavevectors could be missed, as could a weak one to a uniform strain.", "The Debye temperature is that of a Debye spectrum with the same mean frequency, and can lie far from the usual one, which rests on the sound waves.", "Wavevectors q are in the reciprocal axes of the conventional cell.", "The remaining notes are on the crystal's structure and ground state.", "r²SCAN+U can choose the wrong magnetic order, or give one to a crystal that really has none.", "A U can give moments to a compound with one d electron that really has none, as it does the metal SrVO₃, and VO₂, whose ions really pair."], "caution": "The crystal's structure or ground state is in some doubt; see the notes after the results.", "values": {"has_imaginary_modes": false, "highest_frequency_cm-1": 1175, "optical_frequencies_at_gamma_cm-1": [100, 131, 154, 181, 183, 198, 220, 242, 244, 272, 283, 294, 298, 304, 322, 342, 368, 404, 417, 427, 444, 444, 445, 498, 521, 548, 597, 600, 612, 616, 641, 905, 950, 974, 978, 1029, 1050, 1064, 1153], "frequencies_at_zone_boundary_cm-1": {"q = (1/2, 1/2, 1/2)": [65, 94, 97, 124, 148, 155, 184, 185, 208, 229, 250, 259, 267, 272, 295, 300, 307, 310, 348, 388, 393, 430, 432, 443, 453, 477, 493, 522, 544, 581, 599, 610, 644, 655, 907, 964, 974, 1033, 1035, 1065, 1120, 1171], "q = (1/2, 1/2, 0)": [85, 108, 132, 137, 145, 162, 170, 197, 210, 222, 240, 240, 278, 280, 303, 315, 344, 351, 360, 377, 389, 391, 401, 430, 456, 467, 514, 518, 561, 574, 615, 624, 646, 647, 918, 971, 979, 1012, 1039, 1045, 1117, 1174], "q = (1, 0, 0)": [88, 104, 121, 132, 155, 172, 187, 204, 204, 235, 256, 267, 272, 278, 297, 305, 312, 318, 373, 374, 384, 402, 415, 444, 454, 489, 504, 518, 528, 611, 614, 614, 621, 641, 912, 973, 984, 1030, 1039, 1042, 1151, 1154], "q = (0, 0, 1/2)": [95, 95, 129, 129, 142, 142, 162, 162, 194, 194, 225, 225, 279, 279, 302, 302, 355, 355, 371, 371, 412, 412, 428, 428, 463, 463, 548, 548, 558, 558, 607, 607, 643, 643, 946, 946, 975, 975, 1057, 1057, 1152, 1152], "q = (1, 0, 1/2)": [100, 100, 151, 151, 160, 160, 210, 210, 228, 228, 260, 260, 276, 276, 297, 297, 324, 324, 371, 371, 388, 388, 409, 409, 465, 465, 515, 515, 581, 581, 609, 609, 644, 644, 926, 926, 1022, 1022, 1043, 1043, 1149, 1149]}, "dispersion_cm-1": {"(ζ, 0, 0)": {"ζ = 0": [0, 0, 0, 100, 131, 155, 181, 183, 198, 222, 242, 249, 272, 283, 294, 298, 322, 328, 368, 404, 409, 417, 427, 444, 445, 498, 520, 521, 548, 600, 609, 612, 624, 641, 950, 961, 974, 978, 1050, 1064, 1133, 1153], "ζ = 1/2*": [99, 113, 131, 145, 153, 160, 175, 185, 220, 227, 239, 246, 263, 285, 297, 303, 347, 353, 367, 380, 388, 397, 421, 424, 461, 468, 509, 531, 563, 569, 602, 612, 636, 649, 932, 970, 978, 1018, 1046, 1051, 1140, 1140], "ζ = 1": [88, 104, 121, 132, 155, 172, 187, 204, 204, 235, 256, 267, 272, 278, 297, 305, 312, 318, 373, 374, 384, 402, 415, 444, 454, 489, 504, 518, 528, 611, 614, 614, 621, 641, 912, 973, 984, 1030, 1039, 1042, 1151, 1154]}, "(0, ζ, 0)": {"ζ = 0": [0, 0, 0, 100, 131, 154, 181, 183, 198, 220, 244, 248, 272, 283, 298, 304, 322, 329, 342, 385, 404, 417, 431, 444, 445, 462, 521, 548, 561, 597, 600, 612, 616, 645, 905, 974, 978, 1028, 1029, 1064, 1138, 1153], "ζ = 1/2*": [63, 83, 88, 125, 139, 169, 191, 219, 220, 228, 236, 245, 272, 281, 290, 296, 321, 331, 361, 382, 406, 407, 416, 438, 446, 468, 519, 529, 535, 580, 610, 611, 641, 641, 920, 967, 983, 1024, 1043, 1054, 1137, 1144], "ζ = 1": [88, 104, 121, 132, 155, 172, 187, 204, 204, 235, 256, 267, 272, 278, 297, 305, 312, 318, 373, 374, 384, 402, 415, 444, 454, 489, 504, 518, 528, 611, 614, 614, 621, 641, 912, 973, 984, 1030, 1039, 1042, 1151, 1154]}, "(0, 0, ζ)": {"ζ = 0": [0, 0, 0, 100, 131, 155, 181, 183, 198, 220, 242, 249, 272, 294, 298, 302, 316, 322, 368, 396, 404, 417, 427, 444, 445, 498, 521, 546, 548, 600, 609, 612, 624, 641, 941, 950, 974, 978, 1050, 1064, 1141, 1153], "ζ = 1/4*": [46, 72, 90, 117, 135, 146, 172, 175, 197, 208, 233, 237, 282, 288, 295, 314, 317, 337, 366, 404, 407, 411, 429, 433, 450, 482, 535, 548, 548, 583, 608, 609, 635, 643, 943, 949, 974, 977, 1053, 1062, 1146, 1153], "ζ = 1/2": [95, 95, 129, 129, 142, 142, 162, 162, 194, 194, 225, 225, 279, 279, 302, 302, 355, 355, 371, 371, 412, 412, 428, 428, 463, 463, 548, 548, 558, 558, 607, 607, 643, 643, 946, 946, 975, 975, 1057, 1057, 1152, 1152]}}, "density_of_states": {"bin_width_cm-1": 100, "percent_of_modes": [4, 15, 18, 13, 13, 9, 9, 0, 0, 7, 7, 5]}, "mean_frequency_cm-1": 479, "mean_frequency_by_element_cm-1": {"V": 332, "P": 627, "O": 518, "F": 323}, "debye_temperature_of_the_mean_frequency_K": 919, "widest_gap_cm-1": 244, "branch_groups": [{"branches": 34, "range_cm-1": [0, 661], "kinetic_energy_percent": {"O": 54, "F": 18, "V": 17, "P": 11}}, {"branches": 6, "range_cm-1": [905, 1076], "kinetic_energy_percent": {"O": 72, "P": 26}}, {"branches": 2, "range_cm-1": [1116, 1175], "kinetic_energy_percent": {"O": 67, "P": 32}}], "zero_point_energy_meV_per_atom": 89.1, "vibrational_free_energy_meV_per_atom": {"50 K": 89, "100 K": 88, "200 K": 81, "298 K": 69, "600 K": -2, "1000 K": -147}, "vibrational_entropy_J_per_K_mol_atoms": {"50 K": 0.7, "100 K": 3.2, "200 K": 9.5, "298 K": 15.3, "600 K": 28.9, "1000 K": 40.5}, "isochoric_heat_capacity_J_per_K_mol_atoms": {"50 K": 1.8, "100 K": 5.9, "200 K": 12.5, "298 K": 16.5, "600 K": 21.8, "1000 K": 23.6}, "isochoric_specific_heat_at_298_K_J_per_g_K": 0.701, "mean_on_site_force_constant_N_per_m": {"V": 426, "P": 941, "O": 353, "F": 140}, "rms_displacement_along_one_axis_at_298_K_Å": {"V": 0.068, "P": 0.067, "O": 0.091, "F": 0.097}, "rms_displacement_along_one_axis_at_0_K_Å": {"V": 0.038, "P": 0.04, "O": 0.057, "F": 0.06}, "rms_displacement_by_axis_at_298_K_Å": {"V": {"a": 0.062, "b": 0.077, "c": 0.063}, "P": {"a": 0.064, "b": 0.067, "c": 0.064}, "O": {"a": 0.09, "b": 0.087, "c": 0.09}, "F": {"a": 0.105, "b": 0.101, "c": 0.104}}}, "structure": {"cell": {"a": 7.175, "b": 7.159, "c": 7.151, "beta": 118.05}, "sites": [["V", "4c", 0.25, 0.25, 0], ["P", "4e", 0, 0.1225, 0.25], ["O", "8f", 0.1044, 0.2525, 0.1537], ["O", "8f", 0.1705, 0.0069, 0.426], ["F", "4e", 0, 0.6663, 0.25]], "relaxed_in": "r²SCAN+U (U = 1 eV on V)", "starting_structure": "a calculated one from the Materials Project"}, "ground_state": {"method": "r²SCAN+U", "program": "dft", "energy_above_hull_meV_per_atom": 0, "magnetic_order": "ferromagnetic", "kind_of_order_is_decided_in_this_method": false}, "notes_on_the_results": {"notes": ["For the interpolation, each force constant, apart from the dipoles' part, which is summed by Ewald's method, is shared among its pair's periodic images, with weights that fall as the seventh power of their distance, and the shares are then adjusted to meet Born and Huang's conditions of rotational invariance and zero stress. That leaves the modes at the superlattice's own wavevectors as they were calculated.", "Calculated apart, the lowest mode is 54 cm⁻¹ at q = (0, 2/5, 0), where the interpolation gives 52.", "The optical frequencies at Γ are without the shift of the longitudinal modes, which takes none above the highest.", "The zone's boundary is listed only where a wave doubles the cell. The softest mode there has 41% of its kinetic energy on V, 37% on O, 12% on F and 10% on P.", "The forces are those of its calculated ferromagnetic order at 0 K.", "The dispersion's lines are in the reciprocal axes of the conventional cell, and run from Γ up to the wave that doubles the primitive cell. A point with * is interpolated, which is least sure for the lowest branches, and can make a real mode imaginary, or an imaginary one real. At ζ = 0 the longitudinal modes have their shift for that direction.", "The remaining notes are on the crystal's structure and ground state.", "The magnetic order is undecided, since the lowest states are too close to rank with confidence.", "The gap depends on the order: in r²SCAN+U and on the same k-points, another state, with opposed spins and no net moment, has a gap that is 0.11 eV wider."]}, "run_times": {"this_property": ["r²SCAN+U single point, 120 runs (spin-polarised): from 18 s (14 atoms, 6×6×6 k-mesh) to 2.7 min (70 atoms, 35 k-points) on 16 vCPUs (AMD EPYC), summing to 1.9 h.", "PBEsol+U single point, 4 runs (14 atoms, spin-polarised): from 7 s (32 k-points, light settings) to 12 s (75 k-points) on 4 vCPUs (AMD EPYC), summing to 39 s.", "PBEsol+U single point (14 atoms, 243 k-points, spin-polarised): 12 s on 16 vCPUs (AMD EPYC).", "PBEsol+U search for the lowest filling of the orbitals, 2 runs (14 atoms, 18 k-points, spin-polarised, light settings): 5 to 44 s each on 4 vCPUs (AMD EPYC).", "PBEsol+U relaxation (14 atoms, 75 k-points, spin-polarised, 6 steps): 10 s on 16 vCPUs (AMD EPYC).", "PBEsol+U single point with band energies, 2 runs (14 atoms, 243 k-points, spin-polarised): 13 s (bands at 35 k-points) and 16 s (bands at 109 k-points) on 16 vCPUs (AMD EPYC).", "PBEsol+U DFPT permittivity and Born charges with their ground state (14 atoms, 144 k-points, 576-point k-mesh for the field's response in a reduced basis, 1,280-point k-mesh for the sum of the electric susceptibility, spin-polarised): 6.6 min on 16 vCPUs (AMD EPYC).", "phonopy, phonon spectrum and thermal properties from given force constants (14 atoms): 15 s on 4 vCPUs (Intel Xeon).", "phonopy, phonon spectrum and thermal properties from given force constants (14 atoms): 42 s on 1 vCPU (Intel Xeon).", "phonopy, phonon density of states from given force constants (14 atoms): 15 s on 1 vCPU (Intel Xeon).", "phonopy, phonon dispersion from given force constants (14 atoms): 1 s on 1 vCPU (Intel Xeon).", "Together these used 32 vCPU-hours."]}}